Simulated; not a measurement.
{"formula": "NiCuSb4", "space_group": "P2_1/c", "property": "relaxed structure and formation energy", "method": {"name": "r²SCAN", "program": "dft", "known_error": "On compounds other than oxides and halides in our tests, it missed measured formation enthalpies by 0.06 eV per atom and volumes by 1.6% on average. Its competing phases and elements may have used any of our builds. Put on one zero, their energies agreed within 0.13 meV per atom in nine of ten, but about one magnetic run in fifty ended in another state."}, "notes": ["A learned potential took the relaxation's first steps, and DFT finished it. No distortion of lower symmetry was looked for, except any that an order of spins or orbitals brings, so the crystal may be unstable against one.", "The values with spin–orbit coupling rest on a further run, with no atom moved. All the others leave it out.", "The hull is built from a list of measured and predicted phases of these elements, in the same method. Most of those were relaxed by a learned potential and then loosely by DFT, which in a few left the potential's cell as it was.", "In our tests the cohesive energies of 22 transition metals missed by 0.4 eV per atom on average, and a compound carries its elements' errors in proportion.", "The states at the Fermi level are averaged over about 0.1 eV.", "A label such as Sb1 counts that element's sites, in the structure's order.", "The formation energy is relative to ferromagnetic fcc Ni, fcc Cu and rhombohedral Sb.", "Our list of phases has no other structure of this formula, so none was compared."], "structure": {"cell": {"a": 6.363, "b": 6.35, "c": 6.353, "beta": 90.42}, "sites": [["Ni", "2a", 0, 0, 0], ["Cu", "2d", 0.5, 0, 0.5], ["Sb", "4e", 0.1225, 0.134, 0.6362], ["Sb", "4e", 0.3619, 0.627, 0.6245]], "relaxed_in": "r²SCAN", "before_relaxation": {"source": "a calculated one from the Alexandria database", "space_group": "P2_1/c", "cell": {"a": 6.398, "b": 6.399, "c": 6.389, "beta": 90.75}, "sites": [["Ni", "2a", 0, 0, 0], ["Cu", "2d", 0.5, 0, 0.5], ["Sb", "4e", 0.1234, 0.1353, 0.6381], ["Sb", "4e", 0.3613, 0.6296, 0.6242]]}}, "values": {"formation_energy_eV_per_atom": -0.026, "energy_above_hull_meV_per_atom": 70, "cohesive_energy_eV_per_atom": 3.15, "band_gap_eV": 0.0, "states_at_fermi_level_per_eV_per_atom": 0.47, "unenhanced_sommerfeld_coefficient_mJ_per_K2_per_mol_of_atoms": 1.12, "density_g_per_cm3": 7.88, "volume_Å3_per_atom": 21.39, "magnetic_order": "none", "formation_energy_with_spin_orbit_eV_per_atom": -0.024, "band_gap_with_spin_orbit_eV": 0.0, "states_at_fermi_level_with_spin_orbit_per_eV_per_atom": 0.49, "dimensions_of_bonding": 3, "is_polar": false, "nearest_neighbours_Å": {"Ni–Sb": 2.56, "Cu–Sb": 2.65}, "neighbours": {"Ni": "6 Sb (2 at 2.56, 2 at 2.59 and 2 at 2.60 Å) [octahedron, angles 84 to 96°]", "Cu": "6 Sb (2 at 2.65, 2 at 2.66 and 2 at 2.70 Å) [octahedron, angles 84 to 96°]", "Sb1": "2 Ni at 2.59 and 2.60 Å, 1 Cu at 2.70 Å and 1 Sb at 2.88 Å", "Sb2": "1 Ni at 2.56 Å, 2 Cu at 2.65 and 2.66 Å and 1 Sb at 2.87 Å"}, "lowest_mixture_of_other_formulas": [{"formula": "NiSb2", "space_group": "Pnnm", "share_of_atoms": 0.5, "formation_energy_eV_per_atom": -0.193, "structure_is_from": "the Materials Project"}, {"formula": "Sb", "share_of_atoms": 0.333}, {"formula": "Cu", "share_of_atoms": 0.167}], "energy_above_that_mixture_meV_per_atom": 70}, "notes_on_the_results": {"notes": ["No lower state came from starting with parallel or opposed spins."]}, "run_times": {"relaxation_and_ground_state": ["The learned potential PET-OMat, first guess at the structure, which DFT may not use (12 atoms): 10 s on 4 vCPUs (AMD EPYC).", "r²SCAN single point, 2 runs (12 atoms): 13 s (128 k-points, light settings) and 23 s (36 k-points, spin-polarised) on 4 vCPUs.", "r²SCAN single point, 9 runs: from 10 s (12 atoms, 128 k-points, spin-polarised, light settings) to 53 s (24 atoms, 4×4×4 k-mesh, spin-polarised, light settings) on 16 vCPUs, summing to 3.6 min.", "r²SCAN relaxation, 2 runs (12 atoms, 5 steps): 8 s (150 k-points) and 41 s (360 k-points) on 16 vCPUs.", "r²SCAN single point with band energies (12 atoms, 180 k-points, bands at 281 k-points): 29 s on 16 vCPUs (Intel Xeon).", "r²SCAN single point with density of states (12 atoms, 90 k-points, 720-point k-mesh for the density of states): 16 s on 16 vCPUs (Intel Xeon).", "r²SCAN+SOC single point with density of states (12 atoms, 90 k-points, 720-point k-mesh for the density of states): 48 s on 16 vCPUs (AMD EPYC).", "Together these used 98 vCPU-minutes."]}}